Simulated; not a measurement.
{"formula": "K2TiTeS2", "space_group": "Cmcm", "property": "orbital make-up of the electronic states", "method": {"name": "r²SCAN+rVV10, with Löwdin's projections of the states", "program": "our DFT code", "known_error": "In our tests on 61 crystals, our DFT code and VASP agreed within 0.05 eV on a centre and 1 point on a share nine times in ten, but another choice of orbitals often changes a share by 10 to 60% of itself, and typically moves a centre by 0.1 eV, or by 0.3 for an early metal's d and 0.7 for a metal's p."}, "notes": ["Our DFT code projects the states on free atoms' orbitals, made orthogonal by Löwdin's method, and our own script averages over energy, so counts and shares are approximate.", "A shell's centre is the mean energy of the middle 80% of its filled states, over all its element's atoms, and its marks are the means around their 10% and 90% points. Its count includes its share of the bonds, so a formally empty shell has one too.", "Energies are from the valence-band top, and states are counted down to −17 eV. A shell may have gaps between its marks, so its centre is a mean and needn't be a level. Weight in a distant band can pull a mark far out, and the centre too.", "The shares of the highest filled and the lowest empty state are means over any states that are degenerate with them. Those within 0.3 eV can differ, since a flatter band nearby can outweigh that state.", "The rest of the states lies in shells that aren't named, such as most elements' outer s, or in no orbital, as between the atoms. Most metals' empty p shells aren't projected on, so their neighbours' counts and shares take in part of that weight.", "These states are calculated without spin–orbit coupling, which would split Te 5p.", "The remaining notes are on the crystal's structure and ground state.", "Without spin–orbit coupling, a narrow gap in r²SCAN+rVV10 of a compound of Sb, Te, Hg or Tl can be too wide as well as too narrow."], "structure": {"cell": {"a": 11.417, "b": 9.131, "c": 6.497}, "sites": [["K", "8g", 0.1687, 0.1876, 0.25], ["Ti", "4c", 0, 0.5703, 0.25], ["Te", "4c", 0, 0.8532, 0.25], ["S", "8e", 0.3577, 0, 0]], "relaxed_in": "r²SCAN+rVV10", "starting_structure": "a calculated one, made by putting other elements into a structure from the Materials Project or the Crystallography Open Database and relaxing it with the learned potential PET-OMat"}, "values": {"filled_shells": {"K 3p": {"electrons_per_atom": 6.0, "centre_eV": -13.82, "lower_mark_eV": -14.0, "upper_mark_eV": -13.7}, "Ti 3d": {"electrons_per_atom": 2.7, "centre_eV": -2.55, "lower_mark_eV": null, "upper_mark_eV": -1.0}, "Te 5s": {"electrons_per_atom": 1.8, "centre_eV": -9.91, "lower_mark_eV": -10.1, "upper_mark_eV": -9.6}, "Te 5p": {"electrons_per_atom": 4.8, "centre_eV": -1.33, "lower_mark_eV": -2.5, "upper_mark_eV": -0.5}, "S 3p": {"electrons_per_atom": 4.9, "centre_eV": -2.63, "lower_mark_eV": -4.0, "upper_mark_eV": -1.0}}, "shares_within_0.3_eV_of_the_valence_band_top_percent": {"Te 5p": 72, "S 3p": 22, "Ti 3d": 3, "the rest": 3}, "shares_within_0.3_eV_of_the_conduction_band_bottom_percent": {"Ti 3d": 81, "S 3p": 9, "Te 5p": 2, "the rest": 7}, "shares_of_the_highest_filled_state_percent": {"Te 5p": 73, "S 3p": 25, "the rest": 2}, "shares_of_the_lowest_empty_state_percent": {"Ti 3d": 82, "S 3p": 7, "Te 5p": 2, "the rest": 9}}, "ground_state": {"method": "r²SCAN+rVV10", "program": "our DFT code", "energy_above_hull_meV_per_atom": 0, "magnetic_order": "none"}, "notes_on_the_results": {"notes": ["Part of Ti 3d lies far down, among the s bands, which pull its lower mark down to −6.6 eV, so that isn't given as a value.", "The highest energy at which K 3p holds most of the states is −13.69 eV, and the next band begins 0.55 eV above that."]}, "run_times": {"this_property": ["Our DFT code, r²SCAN+rVV10 single point with density of states (12 atoms, 80 k-points, 576-point k-mesh for the density of states): 50 s on 16 vCPUs (Intel Xeon)."]}}